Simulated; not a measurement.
{"formula": "GeI2", "space_group": "P-3m1", "property": "relaxed structure and ground state", "method": {"name": "MS2", "program": "VASP 6.6.1", "in_general": "The crystal is relaxed with density functional theory in VASP, a plane-wave PAW code, using MS2, a meta-GGA functional, with spin. DFT starts from a learned potential's guess (PET-MAD or PET-OMat) where that lies near the starting structure, and from the starting structure too where the guess goes far. A few collinear magnetic orders are tried wherever a moment survives, and the relaxation keeps the starting symmetry unless such an order lowers it. All this is at 0 K, for perfectly ordered crystals, without zero-point energy, spin–orbit coupling, a Hubbard U or long-range dispersion forces. VASP gives the energies, forces and stresses, and our own optimiser moves the atoms and the cell, with the stress corrected for the finite cutoff. In our tests, runs on one structure settled in states up to 0.17 eV per atom apart, and volumes were up to 8% too small.", "caveats": ["Spin–orbit coupling, which is left out, may narrow this gap. In our tests on 207 iodides, pooled over methods from PBE and r²SCAN to hybrids and G₀W₀, it took 0.2 eV off the gap in the median, and up to 0.5."]}, "structure": {"cell": {"a": 4.232, "c": 7.222}, "sites": [["Ge", "1a", 0, 0, 0], ["I", "2d", "1/3", "2/3", 0.2397]], "relaxed_in": "MS2", "starting_structure": "a calculated one from the Materials Cloud three-dimensional crystals database, as copied in the data set Massive Atomic Diversity", "before_relaxation": {"space_group": "P-3m1", "cell": {"a": 4.191, "c": 6.873}, "sites": [["Ge", "1a", 0, 0, 0], ["I", "2d", "1/3", "2/3", 0.252]]}}, "values": {"volume_Å3_per_atom": 37.34, "density_g_per_cm3": 4.84, "formation_energy_eV_per_atom": -0.264, "band_gap_eV": 2.2, "least_direct_gap_eV": 2.37, "magnetic_order": "none"}, "notes_on_the_results": {"notes": ["Relaxed GeI₂: space group P-3m1, 3 atoms in the primitive cell, 37.34 Å³ per atom, 4.84 g/cm³", "Neighbours: Ge has 6 I at 2.99 Å [GeI₆ octahedron]. I has 3 Ge at 2.99 Å.", "The strongest bonds, judged by their lengths, form layers, and the shortest contact between those is I–I at 4.48 Å.", "Formation energy: −0.264 eV per atom, from Ge (space group Fd-3m) and solid I₂ (space group Cmce).", "Magnetism: no moments survive from a start with parallel spins.", "Band gap (MS2): 2.20 eV, indirect, from a point near k = (0.08, 0.08, 0.5) to A. At their nearest, the two edges' k-points lie 0.24 Å⁻¹ apart. The least direct gap is 2.37 eV, at A. Spin–orbit coupling, which is left out, may narrow this gap. In our tests on 207 iodides, pooled over methods from PBE and r²SCAN to hybrids and G₀W₀, it took 0.2 eV off the gap in the median, and up to 0.5. Here k is in the reciprocal axes of the conventional cell."]}, "run_times": {"this_calculation": ["VASP, MS2 single point (3 atoms, 75 k-points, spin-polarised, light settings): 87 s on 4 vCPUs (AMD EPYC).", "The learned potential PET-OMat, finite-difference Hessian to precondition DFT's relaxation, 2 runs (3 atoms): 10 to 11 s each on 4 vCPUs (AMD EPYC).", "VASP, MS2 relaxation, 2 runs (3 atoms): 2.4 min (196 k-points, 3 steps) and 3.3 min (75 k-points, 4 steps) on 16 vCPUs (AMD EPYC).", "VASP, MS2 single point with band energies (3 atoms, 144 k-points, bands at 81 k-points): 4.5 min on 4 vCPUs (AMD EPYC).", "Together these used 1.9 vCPU-hours."]}}